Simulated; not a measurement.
{"formula": "Pd5B2", "space_group": "C2/c", "property": "surface energy and work function", "of": {"face": "(1 1 0)", "termination": "half a plane of Pd, with PdB at 0.86 Å beneath it as cut"}, "method": {"name": "r²SCAN on a slab", "program": "dft", "known_error": "In our r²SCAN tests, work functions were 0.2 eV too low on average and up to 0.7 (37 faces of 16 crystals), and five elements' mean surface energies within 21% of measurement; compounds' are untested."}, "notes": ["The surface stress is rough: in our test on one face of a metal, it went from 0.8 to 1.9 N/m with the mesh and the thickness.", "The cut leaves half of one plane on each side, and a face that ends in a whole plane can have very different values.", "The cut breaks 50.5 Pd–Pd (2.78 to 3.07 Å) and 16.0 Pd–B (2.12 to 2.50 Å) bonds per nm², for the two new faces together.", "The slab is bare and stoichiometric. A learned potential (PET-OMat) chose its cut and starting positions, from which r²SCAN relaxed it. A reconstruction may have been missed, and no other thickness was tried."], "values": {"surface_energy_J_per_m2": 1.71, "work_function_eV": 4.57, "tensile_surface_stress_averaged_over_directions_N_per_m": 0.9, "outer_atoms_move_out_from_slab_middle_A": {"Pd": -0.14}}, "structure": {"cell": {"a": 12.864, "b": 4.961, "c": 5.492, "beta": 97.1}, "sites": [["Pd", "4e", 0, 0.0689, 0.25], ["Pd", "8f", 0.0961, 0.4089, 0.9193], ["Pd", "8f", 0.2121, 0.0709, 0.3149], ["B", "8f", 0.1145, 0.2015, 0.5782]], "relaxed_in": "r²SCAN", "starting_structure": "a measured one from the Crystallography Open Database", "slab": {"atoms": 84, "thickness_A": 13.9, "surface_cell": {"a": 6.89, "b": 10.98, "gamma": 83.4}}}, "ground_state": {"method": "r²SCAN", "program": "dft", "energy_above_hull_meV_per_atom": 8, "magnetic_order": "none"}, "notes_on_the_results": {"notes": ["Another cut of this face gives 1.72 J/m², as the mean of its two sides."]}, "run_times": {"this_property": ["The learned potential PET-OMat, first guess at the structure, which DFT may not use (14 atoms): 7 s on 4 vCPUs (Intel Xeon).", "The learned potential PET-OMat, screening and relaxations of candidate slabs, 3 runs (at most 112 atoms): from 49 s (1 face) to 4.2 min (14 faces) on 16 vCPUs, summing to 6.3 min.", "r²SCAN relaxation in a fixed cell, 5 runs (cell with vacuum): from 91 s (28 atoms, 56 k-points, 3 steps) to 22 min (84 atoms, 24 k-points, 5 steps) on 16 vCPUs, summing to 41 min.", "r²SCAN single point, 10 runs: from 32 s (28 atoms, 88 k-points, cell with vacuum) to 5.5 min (84 atoms, 40 k-points, cell with vacuum) on 16 vCPUs, summing to 21 min.", "Together these used 18 vCPU-hours.", "These runs were for 5 cuts of its faces together."]}}